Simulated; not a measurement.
{"formula": "Sn2O(CN2)", "space_group": "Pccn", "property": "Mössbauer parameters", "of": {"nucleus": "119Sn"}, "method": {"name": "r²SCAN", "program": "dft", "known_error": "In our tests its isomer shifts missed 27 measured ones by 0.12 mm/s on average, and its splittings were typically a quarter off, and too large for tin(II)."}, "notes": ["The parameters are for atoms at rest. Velocities are for the γ ray of 23.87 keV. The splitting has the sign of eQVzz, for the excited level's tabulated quadrupole moment Q of −132 mb (Stone, IAEA, INDC(NDS)-0833, 2021).", "The isomer shift is against CaSnO₃ or SnO₂, from the density at the nucleus by a straight line that is fitted to the measured shifts of 27 sites. How well it ranks similar crystals hasn't been tested.", "Spin–orbit coupling is left out, which can move the gradients at and beside Sn. In our tests it moved some heavy elements' by next to nothing, and Bi's in Bi₂Se₃ by over half.", "The remaining notes are on the crystal's structure and ground state.", "The gap in r²SCAN is typically 20 to 30% too narrow, by our tests."], "values": {"sites": {"Sn": {"isomer_shift_mm_per_s": 3.0, "quadrupole_splitting_mm_per_s": 2.1, "Vzz_1e21_V_per_m2": -25.1, "asymmetry": 0.24, "Vzz_axis": "at 35° to its shortest bond (to O)"}}}, "structure": {"cell": {"a": 5.458, "b": 13.504, "c": 5.562}, "sites": [["Sn", "8e", 0.0475, 0.1505, 0.4652], ["C", "4a", 0, 0, 0], ["O", "4c", 0.25, 0.25, 0.2506], ["N", "8e", 0.123, 0.0665, 0.0877]], "relaxed_in": "r²SCAN", "starting_structure": "a calculated one from the Materials Cloud three-dimensional crystals database, as copied in the data set Massive Atomic Diversity"}, "ground_state": {"method": "r²SCAN", "program": "dft", "energy_above_hull_meV_per_atom": 78, "magnetic_order": "none"}, "notes_on_the_results": {"notes": ["By Löwdin's projections, Sn's valence shell holds 1.67 s and 1.49 p electrons, of which the p orbital along the axis of Vzz holds 0.69 electrons, and the two across it 0.40 each on average. These counts move charge from anions to cations, so they compare only between sites with like neighbours, and to about 0.03 electron. In our tests such counts followed large changes of a gradient, but not always those of about 10%. In a few test crystals an s electron was worth about +3.6 mm/s of shift, and a p electron −0.4."]}, "run_times": {"this_property": ["r²SCAN single point with electric field gradients (24 atoms, 100 k-points): 7 s on 16 vCPUs (AMD EPYC).", "r²SCAN single point (24 atoms, 100 k-points): 8 s on 16 vCPUs (AMD EPYC).", "Together these used 4.0 vCPU-minutes."]}}